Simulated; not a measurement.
{"formula": "Ag2MnInS4", "space_group": "I-4", "property": "Bader charges", "method": {"name": "r²SCAN, with Bader's analysis of the density", "program": "our DFT code", "known_error": "In our tests on over 100 crystals, our DFT code's and VASP's mean charges of an element differed by 0.01 e in the median, and by about 0.3 e at most, in perchlorates, where our DFT code's match a calculation with all the electrons."}, "notes": ["A Bader charge is not an oxidation state: in a salt it's usually smaller, and in an alloy it also counts how the atoms share the space.", "Our own script averages the atoms' charges, and gives any maximum of the density on a bond between two like atoms of a non-metal or metalloid to those atoms.", "Electrons between the atoms, as in an electride, count as an atom's unless the density has a maximum there.", "The remaining notes are on the crystal's structure and ground state.", "Without a U, r²SCAN can turn an insulating sulfide or selenide with moments into a metal, as r²SCAN did GaV₄S₈ in our tests, though most such metals had no gap in HSE06 either.", "r²SCAN can give a metal moments that are too large, or that the real one lacks, and can choose the wrong order."], "caution": "The crystal's structure or ground state is in some doubt; see the notes after the results.", "values": {"mean_charges_e": {"Ag": 0.47, "Mn": 1.25, "In": 1.34, "S": -0.88}, "mean_basin_volumes_Å3": {"Ag": 21.7, "Mn": 13.2, "In": 18.8, "S": 27.3}}, "structure": {"cell": {"a": 5.762, "c": 11.118}, "sites": [["Ag", "2a", 0, 0, 0], ["Ag", "2c", 0, 0.5, 0.25], ["Mn", "2b", 0, 0, 0.5], ["In", "2d", 0, 0.5, 0.75], ["S", "8g", 0.2327, 0.2394, 0.6201]], "relaxed_in": "r²SCAN", "starting_structure": "a calculated one from the Alexandria database"}, "ground_state": {"method": "r²SCAN", "program": "our DFT code", "energy_above_hull_meV_per_atom": 45, "magnetic_order": "ferromagnetic"}, "notes_on_the_results": {"notes": ["The remaining notes are on the crystal's structure and ground state.", "The Mn ions lie on a symmetry axis and, by a rough count from the net moment, may have their d level partly filled. Uniform strains that split it led to no clearly lower state, but no run started from a Jahn–Teller distortion that alternates from ion to ion. So r²SCAN could have missed a gap that needs such a distortion, or an order of the orbitals or charges."]}, "run_times": {"this_property": ["Our DFT code, r²SCAN single point with Bader charges (8 atoms, 432 k-points, spin-polarised): 34 s on 16 vCPUs (AMD EPYC)."]}}